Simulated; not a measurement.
{"formula": "MgZrAu", "space_group": "P6_3/mmc", "property": "electric field gradients and quadrupole couplings", "method": {"name": "r²SCAN", "program": "dft", "known_error": "These runs use's own PAW data, which differ from the ground state's."}, "notes": ["The gradients are for atoms at rest. Vzz is the tensor's principal value of largest size. A coupling is the size of eQVzz/h, for the isotope's tabulated quadrupole moment Q (Stone, IAEA, INDC(NDS)-0833, 2021).", "Spin–orbit coupling is left out, which can move the gradients at and beside Au. In our tests it moved some heavy elements' by next to nothing, and Bi's in Bi₂Se₃ by over half."], "caution": "Some of these results are doubtful; see the notes after them.", "structure": {"cell": {"a": 4.819, "c": 5.885}, "sites": [["Mg", "2a", 0, 0, 0], ["Zr", "2c", "1/3", "2/3", 0.25], ["Au", "2d", "1/3", "2/3", 0.75]], "relaxed_in": "r²SCAN", "starting_structure": "a guess, made by putting other elements into another crystal's structure, and relaxing or resizing it with learned potentials"}, "values": {"sites": {"Mg": {"Vzz_1e21_V_per_m2": -0.16, "asymmetry": 0.0, "isotope": "25Mg", "quadrupole_coupling_size_MHz": 0.768, "highest_NQR_line_MHz": 0.231}, "Zr": {"Vzz_1e21_V_per_m2": 0.21, "asymmetry": 0.0, "isotope": "91Zr", "quadrupole_coupling_size_MHz": 0.904, "highest_NQR_line_MHz": 0.271}, "Au": {"Vzz_1e21_V_per_m2": -3.2, "asymmetry": 0.0, "Vzz_axis": "along c (towards a neighbouring Zr)", "isotope": "197Au", "quadrupole_coupling_size_MHz": 42.3, "highest_NQR_line_MHz": 21.2}}}, "ground_state": {"method": "r²SCAN", "program": "dft", "energy_above_hull_meV_per_atom": 0, "magnetic_order": "none"}, "notes_on_the_results": {"notes": ["By Löwdin's projections in the DFT code, Au's d orbitals hold 9.51 electrons, and dxy + dx²−y² − (dxz + dyz)/2 − dz² is −0.02, with z along the axis of Vzz. These counts move charge from anions to cations, so they compare only between sites with like neighbours, and to about 0.03 electron. A positive imbalance makes Vzz more positive, but uneven p orbitals, which aren't counted, often outweigh it.", "The gradient at Au is less sure than the known error says. Those of linear gold(I) were 11 to 38% too small, and those of square-planar gold(III) up to 1.9 mm/s off, most of all where the measured one is near zero.", "At Mg and Zr, a coarser mesh of k-points may change the gradient by up to a quarter, or by 0.04 × 10²¹ V/m² where it is small.", "The remaining notes are on the crystal's structure and ground state.", "The crystal's relaxation began in space group Pnma with 12 atoms in the primitive cell, and ended within 0.03 Å of the higher symmetry of space group P6_3/mmc."]}, "run_times": {"this_property": ["r²SCAN single point with electric field gradients (6 atoms, 4,046 k-points): 27 s on 4 vCPUs (Intel Xeon).", "r²SCAN single point with electric field gradients on a coarser k-mesh as a check (6 atoms, 1,859 k-points): 32 s on 4 vCPUs (Intel Xeon).", "r²SCAN single point (6 atoms, 900 k-points): 9 s on 4 vCPUs (AMD EPYC).", "Together these used 4.5 vCPU-minutes."]}}